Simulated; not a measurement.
{"formula": "Na3DyEr2S6", "space_group": "C2/m", "property": "refractive index and optical absorption", "method": {"name": "r²SCAN by independent particles, moved to HSE06's gap, without excitons, local fields, phonons or spin–orbit coupling", "program": "our DFT code", "known_error": "We have no test with 4f electrons held in the core, and in our tests on 54 other crystals with direct gaps over 1.2 eV, it missed the refractive index measured below the gap by 3% on average."}, "notes": ["The 4f electrons of Dy and Er are held in the core, so every transition from or to them is missing, and the real crystal can absorb light below these onsets.", "The onsets share the error of HSE06's gap. In our tests on six semiconductors with 4f electrons in the core, HSE06's gap was narrower than the measured one, mostly an edge of absorption, by 0.35 eV on average and by up to 0.6.", "Coordinates of k are in the reciprocal axes of the conventional cell.", "The remaining notes are on the crystal's structure and ground state.", "Dy and Er are calculated as trivalent, with their 4f electrons held in the core, so those moments and levels are left out. Their PAW files are pslibrary's, regenerated with an added f projector that was set by agreement with VASP.", "The gap in r²SCAN is usually too narrow, but the 4f levels that are left out, above all Pr's and Tb's, can really lie inside a wide gap, and make the real one narrower still."], "structure": {"cell": {"a": 6.83, "b": 11.832, "c": 6.993, "beta": 109.01}, "sites": [["Na", "2a", 0, 0, 0], ["Na", "4g", 0, 0.3334, 0], ["Dy", "2d", 0, 0.5, 0.5], ["Er", "4h", 0, 0.1667, 0.5], ["S", "4i", 0.2401, 0, 0.7271], ["S", "8j", 0.2435, 0.3322, 0.7269]], "relaxed_in": "r²SCAN", "starting_structure": "a calculated one from the Alexandria database"}, "values": {"refractive_index_at_long_wavelengths": 2.21, "electronic_permittivity": 4.88, "refractive_index_at_589_nm": 2.31, "refractive_index_at_589_nm_by_polarisation": {"perpendicular to the ab plane": 2.22, "along a": 2.36, "along b": 2.36}, "birefringence_at_long_wavelengths": 0.112, "birefringence_at_589_nm": 0.139, "abbe_number": 16, "onset_of_direct_absorption_at_1_per_μm_eV": 4.09, "onset_above_band_gap_eV": 0.86, "onset_of_direct_absorption_at_10_per_μm_eV": 4.15, "direct_absorption_at_589_nm_per_μm": 0, "efficiency_of_an_ideal_solar_cell_0.5_μm_thick_by_direct_absorption_percent": 0.0}, "ground_state": {"method": "r²SCAN", "program": "our DFT code", "energy_above_hull_meV_per_atom": 0, "magnetic_order_without_4f_moments": "none"}, "notes_on_the_results": {"notes": ["Every transition is moved up by 0.57 eV, which makes the least direct gap 3.64 eV, as in HSE06. The band gap in HSE06 is 3.23 eV, and without phonons nothing is absorbed between the two.", "The transition across r²SCAN's least direct gap, at a point near k = (0, 0.86, 0.01), is forbidden or nearly so: its Kane energy 2|p|²/m is under 0.01 eV. The first transition at that point whose mean Kane energy is 1 eV or more lies 0.60 eV higher.", "Direct absorption that is under 1 per μm, but can still matter in a thick piece, begins at the least direct gap of 3.64 eV.", "The polarisations' onsets lie close together: their spread, from where one reaches 1 per μm to where all do, is 0.03 eV.", "Up to 11 eV, the mean ε₂, smoothed by 0.1 eV, has peaks of 9.0 at 4.7 eV and 9.6 at 7.4 eV."]}, "run_times": {"this_property": ["Our DFT code, HSE06 single point with band energies (12 atoms, 36 k-points, bands at 5 k-points): 2.1 min on 16 vCPUs (Intel Xeon).", "Our DFT code, r²SCAN single point with independent-particle optics (12 atoms, 4×4×4 k-mesh, 114 bands, k·p interpolation between the k-points): 2.5 min on 4 vCPUs (Intel Xeon).", "Our DFT code, r²SCAN single point with independent-particle optics (12 atoms, 4×4×4 k-mesh, 1 k-point for the optics, 39 empty bands): 27 s on 4 vCPUs (Intel Xeon).", "Together these used 46 vCPU-minutes."]}}